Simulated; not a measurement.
{"formula": "NaCuPuS3", "space_group": "Cmcm", "property": "magnetic ordering temperature, exchange couplings and magnons", "method": {"name": "r²SCAN fit to collinear orders' energies, with a classical Monte Carlo", "program": "The DFT code and UppASD 6.0.2", "known_error": "Our tests had too few crystals with such spins to give its error."}, "notes": ["These values belong to the calculated collinear order, which may well not be the real one, and another order would have others.", "The couplings are from the energies of collinear orders, with the relaxed crystal held. 12 runs were made, in cells of up to 24 atoms. The k-meshes have 40 to 80 points.", "The Curie–Weiss temperature is much rougher than an ordering temperature, and can have the wrong sign where couplings compete.", "With the same couplings, quantum spins S would have mean-field and Curie–Weiss temperatures (S + 1)/S times as large as these classical ones.", "The remaining notes are on the crystal's structure and ground state.", "A partly filled 5f shell has several states in r²SCAN, and a calculation can end in one that is up to 0.1 eV per atom above the lowest, with another gap and another ranking of the magnetic orders.", "r²SCAN puts the filled 5f levels of plutonium too high and the empty ones too low, so the real gap may be much wider than r²SCAN's.", "r²SCAN can choose the wrong magnetic order, or give one to a crystal that really has none."], "caution": "Some of these results are doubtful; see the notes after them.", "values": {"curie_temperature_K": null}, "structure": {"cell": {"a": 3.936, "b": 12.702, "c": 10.323}, "sites": [["Na", "4c", 0, 0.2509, 0.25], ["Cu", "4c", 0, 0.5289, 0.25], ["Pu", "4a", 0, 0, 0], ["S", "4c", 0, 0.9253, 0.25], ["S", "8f", 0, 0.3676, 0.5704]], "relaxed_in": "r²SCAN", "starting_structure": "a calculated one from the Alexandria database"}, "ground_state": {"method": "r²SCAN", "program": "dft", "energy_above_hull_meV_per_atom": 0, "magnetic_order": "ferromagnetic", "kind_of_order_is_decided_in_this_method": false}, "notes_on_the_results": {"notes": ["Because of the f moments of Pu, none of the figures below is given as a value.", "They are fitted to E = −Σ J e·e over pairs of unit vectors, so a positive J favours parallel spins. There are 4 couplings, out to 6.6 Å, which take in those of longer bonds. The model lacks a coupling between spins two steps apart along a row of neighbours, at 7.9 Å, which no order in a merely doubled cell can show. The fit misses the energies by 0.38 meV per spin, where those energies span 37 meV per spin. So large a misfit could hide weak couplings that matter, so the results are rough. The spins are Pu 4.0 μB, by the orders' net moments. Spin–orbit coupling is left out, and the functional describes the f moments of Pu badly, so what follows may be far from the truth.", "The chief couplings in meV, each with the first atom's number of such neighbours: Pu–Pu +6.8 (2 at 3.94 Å), +11.1 (2 at 5.16 Å), +1.0 (4 at 6.49 Å), +0.27 (4 at 6.65 Å).", "All of one atom's couplings add up to: Pu +40.8 meV.", "In the model this order is stable against every small turn, so no spiral, canting or other order lies lower. But the coupling that the model lacks, two steps along a row, can turn such an order into a spiral, and usually lowers the ordering temperature. So a spiral isn't ruled out for the crystal.", "In a classical Monte Carlo (UppASD) it orders at 93 K, against 158 K in mean field. The Curie–Weiss temperature is +158 K for these classical spins.", "Magnons, by UppASD's linear spin-wave theory without anisotropy: their band is 36 meV wide, and the stiffness D of ħω = Dq² is 51 meV Å², the geometric mean of three principal values that run from 11 to 170. That is an exchange stiffness A of 0.63 pJ/m.", "The remaining notes are on the crystal's structure and ground state.", "The ground state's moments on plutonium are the spins alone, without the orbital moments that spin–orbit coupling brings. The real moments on plutonium, and their order, may be quite different, or they may vanish.", "The magnetic order is undecided, since the lowest states are too close to rank with confidence."]}, "run_times": {"this_property": ["r²SCAN single point, 2 runs (12 atoms, 80 k-points, spin-polarised): 95 s to 2.6 min each on 4 vCPUs (Intel Xeon).", "r²SCAN single point, 10 runs (24 atoms, 40 k-points, spin-polarised): 22 s to 1.8 min each on 16 vCPUs, summing to 12 min.", "UppASD, classical Heisenberg Monte Carlo temperature scan with the model's ground state and spin waves (2 spins and 12 couplings per cell, supercells of some thousands of spins): 17 s on 16 vCPUs (AMD EPYC).", "Together these used 3.5 vCPU-hours."]}}